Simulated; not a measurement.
{"formula": "Rb6MnI8", "space_group": "R-3", "property": "relaxed structure and formation energy", "method": {"name": "r²SCAN+U+rVV10 (U = 1.7 eV on Mn)", "program": "our DFT code", "known_error": "On oxides and halides with a U in our tests, it missed measured formation enthalpies by 0.03 eV per atom and volumes by 2% on average. Its competing phases and elements may have used any of our builds. Put on one zero, their energies agreed within 0.13 meV per atom in nine of ten, but about one magnetic run in fifty ended in another state."}, "notes": ["A learned potential took the relaxation's first steps, and DFT finished it. No distortion of lower symmetry was looked for, except any that an order of spins or orbitals brings, so the crystal may be unstable against one.", "The values with spin–orbit coupling rest on a further run, with no atom moved and the spins started along c. All the others leave it out. In our tests on six compounds, our DFT code and VASP differed by 0.01 eV per atom on average in the coupling's effect on the formation energy.", "The hull is built from a list of measured and predicted phases of these elements, in the same method. Most of those were relaxed by a learned potential and then loosely by DFT, which in a few left the potential's cell as it was.", "The energies of the metals with a U, and of O₂, F₂ and Cl₂, each have a shift that is fitted to measured formation enthalpies.", "A label such as I1 counts that element's sites, in the structure's order.", "The formation energy is relative to bcc Rb, Mn's fitted energy and solid I₂.", "Our list of phases has no other structure of this formula, so none was compared.", "In our tests on five chlorides and bromides, the gap in r²SCAN with a U was up to 1.5 eV too narrow.", "With spin–orbit coupling a gap in r²SCAN+U+rVV10 is usually too narrow, so it needn't be nearer the real one than the gap without.", "r²SCAN+U+rVV10 can choose the wrong magnetic order, or give one to a crystal that really has none."], "caution": "Some of these results are doubtful; see the notes after them.", "structure": {"cell": {"a": 10.521, "c": 20.816}, "sites": [["Rb", "18f", 0.0186, 0.4067, 0.9197], ["Mn", "3a", 0, 0, 0], ["I", "6c", 0, 0, 0.3457], ["I", "18f", 0.0085, 0.2355, 0.082]], "relaxed_in": "r²SCAN+U+rVV10 (U = 1.7 eV on Mn)", "before_relaxation": {"source": "a calculated one from the Alexandria database", "space_group": "R-3", "cell": {"a": 10.823, "c": 21.208}, "sites": [["Rb", "18f", 0.0219, 0.4019, 0.9202], ["Mn", "3a", 0, 0, 0], ["I", "6c", 0, 0, 0.3458], ["I", "18f", 0.0113, 0.2304, 0.0808]]}}, "values": {"formation_energy_eV_per_atom": -1.511, "energy_above_hull_meV_per_atom": 31, "band_gap_eV": 3.65, "gap_is_direct": false, "least_direct_gap_eV": 3.69, "density_g_per_cm3": 3.95, "volume_Å3_per_atom": 44.34, "magnetic_order": "ferromagnetic", "kind_of_order_is_decided_in_this_method": false, "net_moment_μB_per_formula_unit": 5.0, "formation_energy_with_spin_orbit_eV_per_atom": -1.496, "band_gap_with_spin_orbit_eV": 3.4, "dimensions_of_bonding": 3, "is_polar": false, "nearest_neighbours_Å": {"Mn–I": 2.97, "Rb–I": 3.62}, "neighbours": {"Rb": "7 I at 3.62 to 3.91 Å", "Mn": "6 I at 2.97 Å [MnI₆ octahedron]", "I1": "6 Rb (3 at 3.62 and 3 at 3.67 Å)", "I2": "1 Mn at 2.97 Å and 5 Rb at 3.62 to 3.91 Å"}, "shortest_distances_of_other_pairs_Å": {"Rb–Rb": 3.99}, "lowest_mixture_of_other_formulas": [{"formula": "Rb3MnI5", "space_group": "I4/mcm", "share_of_atoms": 0.6, "formation_energy_eV_per_atom": -1.429, "structure_is_by_analogy": true}, {"formula": "RbI", "space_group": "Fm-3m", "share_of_atoms": 0.4, "formation_energy_eV_per_atom": -1.71, "structure_is_from": "the Materials Project"}], "energy_above_that_mixture_meV_per_atom": 31}, "notes_on_the_results": {"notes": ["Another state ties with parallel spins, which are shown by convention.", "The magnetic order is undecided, since the lowest states are too close to rank with confidence. The spins lie 9.2 Å or more apart and hardly couple, so they would be paramagnetic at all but the lowest temperatures.", "The gap depends on the order: in r²SCAN+U+rVV10 and on the same k-points, another state, with opposed spins and no net moment, has a gap that is 0.12 eV wider.", "Occupations of the d shells' natural orbitals, out of 1 for each spin, with U = 1.7 eV on Mn: Mn, majority 1.00 × 5 and minority 0.10 × 2, 0.02 × 3.", "The band gap is indirect, from a point near k = (0.3, 0.06, 0.3) to Γ. At their nearest, the two edges' k-points lie 0.25 Å⁻¹ apart. Both edges of the gap belong to the majority spin. The least direct gap within one spin lies at Γ. Here k is in the reciprocal axes of the conventional cell."]}, "run_times": {"relaxation_and_ground_state": ["The learned potential PET-OMat, first guess at the structure, which DFT may not use (15 atoms): 10 s on 4 vCPUs (AMD EPYC).", "Our DFT code, r²SCAN+U+rVV10 single point, 6 runs (spin-polarised): from 5 s (15 atoms, 3×3×3 k-mesh, light settings) to 15 s (30 atoms, 16 k-points, light settings) on 16 vCPUs, summing to 54 s.", "Our DFT code, r²SCAN+U+rVV10 relaxation, 3 runs (spin-polarised): from 10 s (15 atoms, 4×4×4 k-mesh, 2 steps) to 36 s (30 atoms, 32 k-points, 2 steps) on 16 vCPUs, summing to 59 s.", "Our DFT code, r²SCAN+U+rVV10 single point with band energies, 4 runs (15 atoms, spin-polarised): from 13 s (4×4×4 k-mesh, bands at 15 k-points) to 28 s (4×4×4 k-mesh, bands at 18 k-points) on 16 vCPUs, summing to 74 s.", "Our DFT code, r²SCAN+U+rVV10+SOC single point with band energies, 2 runs (15 atoms, 16 k-points): 16 s (with a search for the band edges over many further k-points) and 32 s (bands at 17 k-points) on 16 vCPUs.", "Together these used 63 vCPU-minutes."]}}